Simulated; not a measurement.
{"series": "Ions by the loss of F from SnF3X, in the gas", "what_changes": "the ligand X", "about": "These values are gathered from the members' own records, and the series may have further members that aren't given here. A pair of members is compared in the methods that have both. The methods disagree on it if two put it in opposite orders, each by more than any stated margin, and it's otherwise too close to tell if one is within that margin. Signs are counted likewise. A percentage is null where the mean size is within the margin. Agreement between methods doesn't show that they're right.", "quantities": [{"quantity": "the threshold at 0 K of dissociative attachment, with the electron on what is lost, in eV", "methods_and_checks": ["A threshold is the least energy that an electron has to bring for the parts at rest, with no barrier or resonance calculated, and a negative one means that the step gives out energy. Single points in PySCF, in a triple-zeta basis with diffuse functions (quadruple zeta for CCSD(T)), on ωB97X-D3(BJ) structures, with a shared spin–orbit shift and, unless the value is vertical, zero-point energy. A member may never have been made. Each ion has the lowest form that any start reached. Other isomers weren't searched for, and may lie lower. Thresholds of attachment aren't checked against measurements."], "members": [{"member": "e⁻ + SnMeF3 → SnMeF2 + F⁻ (X = Me)", "ωB97M-V": 1.53, "PBE0-D3(BJ)": 1.49, "r²SCAN-D4": 1.5, "B2GP-PLYP-D3(BJ)": 1.48, "CCSD(T)": 1.64}, {"member": "e⁻ + SnF4 → SnF3 + F⁻ (X = F)", "ωB97M-V": 1.17, "PBE0-D3(BJ)": 1.15, "r²SCAN-D4": 1.17, "B2GP-PLYP-D3(BJ)": 1.14, "CCSD(T)": 1.33}, {"member": "e⁻ + SnF3Cl → SnF2Cl + F⁻ (X = Cl)", "ωB97M-V": 1.22, "PBE0-D3(BJ)": 1.18, "r²SCAN-D4": 1.21, "B2GP-PLYP-D3(BJ)": 1.17, "CCSD(T)": 1.36}, {"member": "e⁻ + SnF3Br → SnF2Br + F⁻ (X = Br)", "ωB97M-V": 1.2, "PBE0-D3(BJ)": 1.16, "r²SCAN-D4": 1.19, "B2GP-PLYP-D3(BJ)": 1.15, "CCSD(T)": 1.34}, {"member": "e⁻ + SnF3I → SnF2I + F⁻ (X = I)", "ωB97M-V": 1.18, "PBE0-D3(BJ)": 1.13, "r²SCAN-D4": 1.17, "B2GP-PLYP-D3(BJ)": 1.12, "CCSD(T)": 1.3}, {"member": "e⁻ + SnF3(NH2) → SnF2(NH2) + F⁻ (X = NH2, amido)", "ωB97M-V": 1.31, "PBE0-D3(BJ)": 1.25, "r²SCAN-D4": 1.23, "B2GP-PLYP-D3(BJ)": 1.25, "CCSD(T)": 1.43}, {"member": "e⁻ + SnF3(OH) → SnF2(OH) + F⁻ (X = OH, hydroxo)", "ωB97M-V": 1.26, "PBE0-D3(BJ)": 1.23, "r²SCAN-D4": 1.24, "B2GP-PLYP-D3(BJ)": 1.23, "CCSD(T)": 1.41}], "agreement": {"margin": 0.05, "all methods": {"on_each_member's_sign": {"agree": 7, "disagree": 0}, "on_each_pair's_order": {"agree": 10, "disagree": 0, "too_close_to_tell": 11}}, "PBE0-D3(BJ) against ωB97M-V": {"on_each_member's_sign": {"agree": 7, "disagree": 0}, "on_each_pair's_order": {"agree": 13, "disagree": 0, "too_close_to_tell": 8}, "mean_difference": -0.04, "mean_absolute_difference_as_percent_of_the_mean_size": 3.2, "mean_absolute_difference_in_changes_between_members_as_percent_of_their_mean_size": 11.4}, "r²SCAN-D4 against ωB97M-V": {"on_each_member's_sign": {"agree": 7, "disagree": 0}, "on_each_pair's_order": {"agree": 10, "disagree": 0, "too_close_to_tell": 11}, "mean_difference": -0.0229, "mean_absolute_difference_as_percent_of_the_mean_size": 1.8, "mean_absolute_difference_in_changes_between_members_as_percent_of_their_mean_size": 20.7}, "B2GP-PLYP-D3(BJ) against ωB97M-V": {"on_each_member's_sign": {"agree": 7, "disagree": 0}, "on_each_pair's_order": {"agree": 13, "disagree": 0, "too_close_to_tell": 8}, "mean_difference": -0.0471, "mean_absolute_difference_as_percent_of_the_mean_size": 3.7, "mean_absolute_difference_in_changes_between_members_as_percent_of_their_mean_size": 10.7}, "CCSD(T) against ωB97M-V": {"on_each_member's_sign": {"agree": 7, "disagree": 0}, "on_each_pair's_order": {"agree": 13, "disagree": 0, "too_close_to_tell": 8}, "mean_difference": 0.134, "mean_absolute_difference_as_percent_of_the_mean_size": 10.6, "mean_absolute_difference_in_changes_between_members_as_percent_of_their_mean_size": 16.4}}}, {"quantity": "the threshold at 0 K of dissociative ionisation, in eV", "methods_and_checks": ["A threshold is the least energy that an electron has to bring for the parts at rest, with no barrier or resonance calculated, and a negative one means that the step gives out energy. Single points in PySCF, in a triple-zeta basis with diffuse functions (quadruple zeta for CCSD(T)), on ωB97X-D3(BJ) structures, with a shared spin–orbit shift and, unless the value is vertical, zero-point energy. A member may never have been made. Each ion has the lowest form that any start reached. Other isomers weren't searched for, and may lie lower. The check that follows covers only the members that are marked as within it. On 16 measured thresholds of dissociative ionisation (of halomethanes, three hydrides and three carbonyls), ωB97M-V is off by a mean of 0.25 eV (2.1%), which passes the limit of 3% that was set beforehand, as do its trends."], "members": [{"member": "e⁻ + SnMeF3 → SnMeF2⁺ + F + 2 e⁻ (X = Me)", "ωB97M-V": 13.21, "PBE0-D3(BJ)": 13.07, "r²SCAN-D4": 13.22, "B2GP-PLYP-D3(BJ)": 13.18, "CCSD(T)": 13.32}, {"member": "e⁻ + SnF4 → SnF3⁺ + F + 2 e⁻ (X = F)", "ωB97M-V": 14.65, "PBE0-D3(BJ)": 14.53, "r²SCAN-D4": 14.67, "B2GP-PLYP-D3(BJ)": 14.66, "CCSD(T)": 14.77}, {"member": "e⁻ + SnF3Cl → SnF2Cl⁺ + F + 2 e⁻ (X = Cl)", "ωB97M-V": 14.08, "PBE0-D3(BJ)": 13.95, "r²SCAN-D4": 14.11, "B2GP-PLYP-D3(BJ)": 14.07, "CCSD(T)": 14.19}, {"member": "e⁻ + SnF3Br → SnF2Br⁺ + F + 2 e⁻ (X = Br)", "ωB97M-V": 13.84, "PBE0-D3(BJ)": 13.69, "r²SCAN-D4": 13.86, "B2GP-PLYP-D3(BJ)": 13.8, "CCSD(T)": 13.93}, {"member": "e⁻ + SnF3I → SnF2I⁺ + F + 2 e⁻ (X = I)", "ωB97M-V": 13.48, "PBE0-D3(BJ)": 13.33, "r²SCAN-D4": 13.49, "B2GP-PLYP-D3(BJ)": 13.41, "CCSD(T)": 13.53}, {"member": "e⁻ + SnF3(NH2) → SnF2(NH2)⁺ + F + 2 e⁻ (X = NH2, amido)", "note": "SnF2(NH2)⁺ keeps 1 imaginary mode, of up to 148i cm⁻¹, which pushing the atoms that way didn't remove.", "ωB97M-V": 13.42, "PBE0-D3(BJ)": 13.29, "r²SCAN-D4": 13.46, "B2GP-PLYP-D3(BJ)": 13.41, "CCSD(T)": 13.53}, {"member": "e⁻ + SnF3(OH) → SnF2(OH)⁺ + F + 2 e⁻ (X = OH, hydroxo)", "ωB97M-V": 13.99, "PBE0-D3(BJ)": 13.86, "r²SCAN-D4": 13.99, "B2GP-PLYP-D3(BJ)": 13.98, "CCSD(T)": 14.09}], "agreement": {"margin": 0.05, "all methods": {"on_each_member's_sign": {"agree": 7, "disagree": 0}, "on_each_pair's_order": {"agree": 20, "disagree": 0, "too_close_to_tell": 1}}, "PBE0-D3(BJ) against ωB97M-V": {"on_each_member's_sign": {"agree": 7, "disagree": 0}, "on_each_pair's_order": {"agree": 20, "disagree": 0, "too_close_to_tell": 1}, "mean_difference": -0.136, "mean_absolute_difference_as_percent_of_the_mean_size": 1.0, "mean_absolute_difference_in_changes_between_members_as_percent_of_their_mean_size": 2.3}, "r²SCAN-D4 against ωB97M-V": {"on_each_member's_sign": {"agree": 7, "disagree": 0}, "on_each_pair's_order": {"agree": 20, "disagree": 0, "too_close_to_tell": 1}, "mean_difference": 0.0186, "mean_absolute_difference_as_percent_of_the_mean_size": 0.1, "mean_absolute_difference_in_changes_between_members_as_percent_of_their_mean_size": 2.8}, "B2GP-PLYP-D3(BJ) against ωB97M-V": {"on_each_member's_sign": {"agree": 7, "disagree": 0}, "on_each_pair's_order": {"agree": 20, "disagree": 0, "too_close_to_tell": 1}, "mean_difference": -0.0229, "mean_absolute_difference_as_percent_of_the_mean_size": 0.2, "mean_absolute_difference_in_changes_between_members_as_percent_of_their_mean_size": 5.2}, "CCSD(T) against ωB97M-V": {"on_each_member's_sign": {"agree": 7, "disagree": 0}, "on_each_pair's_order": {"agree": 20, "disagree": 0, "too_close_to_tell": 1}, "mean_difference": 0.0986, "mean_absolute_difference_as_percent_of_the_mean_size": 0.7, "mean_absolute_difference_in_changes_between_members_as_percent_of_their_mean_size": 4.2}}}, {"quantity": "the threshold at 0 K of dissociative attachment, with the electron on what remains, in eV", "methods_and_checks": ["A threshold is the least energy that an electron has to bring for the parts at rest, with no barrier or resonance calculated, and a negative one means that the step gives out energy. Single points in PySCF, in a triple-zeta basis with diffuse functions (quadruple zeta for CCSD(T)), on ωB97X-D3(BJ) structures, with a shared spin–orbit shift and, unless the value is vertical, zero-point energy. A member may never have been made. Each ion has the lowest form that any start reached. Other isomers weren't searched for, and may lie lower. Thresholds of attachment aren't checked against measurements."], "members": [{"member": "e⁻ + SnMeF3 → SnMeF2⁻ + F (X = Me)", "ωB97M-V": 2.0, "PBE0-D3(BJ)": 1.96, "r²SCAN-D4": 2.07, "B2GP-PLYP-D3(BJ)": 1.96, "CCSD(T)": 2.08}, {"member": "e⁻ + SnF4 → SnF3⁻ + F (X = F)", "ωB97M-V": 0.37, "PBE0-D3(BJ)": 0.34, "r²SCAN-D4": 0.49, "B2GP-PLYP-D3(BJ)": 0.31, "CCSD(T)": 0.5}, {"member": "e⁻ + SnF3Cl → SnF2Cl⁻ + F (X = Cl)", "ωB97M-V": 0.44, "PBE0-D3(BJ)": 0.39, "r²SCAN-D4": 0.52, "B2GP-PLYP-D3(BJ)": 0.36, "CCSD(T)": 0.54}, {"member": "e⁻ + SnF3Br → SnF2Br⁻ + F (X = Br)", "ωB97M-V": 0.45, "PBE0-D3(BJ)": 0.41, "r²SCAN-D4": 0.54, "B2GP-PLYP-D3(BJ)": 0.38, "CCSD(T)": 0.55}, {"member": "e⁻ + SnF3I → SnF2I⁻ + F (X = I)", "ωB97M-V": 0.49, "PBE0-D3(BJ)": 0.44, "r²SCAN-D4": 0.58, "B2GP-PLYP-D3(BJ)": 0.45, "CCSD(T)": 0.61}, {"member": "e⁻ + SnF3(NH2) → SnF2(NH2)⁻ + F (X = NH2, amido)", "ωB97M-V": 1.41, "PBE0-D3(BJ)": 1.38, "r²SCAN-D4": 1.49, "B2GP-PLYP-D3(BJ)": 1.36, "CCSD(T)": 1.5}, {"member": "e⁻ + SnF3(OH) → SnF2(OH)⁻ + F (X = OH, hydroxo)", "ωB97M-V": 0.85, "PBE0-D3(BJ)": 0.84, "r²SCAN-D4": 0.96, "B2GP-PLYP-D3(BJ)": 0.8, "CCSD(T)": 0.97}], "agreement": {"margin": 0.05, "all methods": {"on_each_member's_sign": {"agree": 7, "disagree": 0}, "on_each_pair's_order": {"agree": 16, "disagree": 0, "too_close_to_tell": 5}}, "PBE0-D3(BJ) against ωB97M-V": {"on_each_member's_sign": {"agree": 7, "disagree": 0}, "on_each_pair's_order": {"agree": 17, "disagree": 0, "too_close_to_tell": 4}, "mean_difference": -0.0357, "mean_absolute_difference_as_percent_of_the_mean_size": 4.2, "mean_absolute_difference_in_changes_between_members_as_percent_of_their_mean_size": 2.4}, "r²SCAN-D4 against ωB97M-V": {"on_each_member's_sign": {"agree": 7, "disagree": 0}, "on_each_pair's_order": {"agree": 16, "disagree": 0, "too_close_to_tell": 5}, "mean_difference": 0.0914, "mean_absolute_difference_as_percent_of_the_mean_size": 10.6, "mean_absolute_difference_in_changes_between_members_as_percent_of_their_mean_size": 3.0}, "B2GP-PLYP-D3(BJ) against ωB97M-V": {"on_each_member's_sign": {"agree": 7, "disagree": 0}, "on_each_pair's_order": {"agree": 17, "disagree": 0, "too_close_to_tell": 4}, "mean_difference": -0.0557, "mean_absolute_difference_as_percent_of_the_mean_size": 6.5, "mean_absolute_difference_in_changes_between_members_as_percent_of_their_mean_size": 2.6}, "CCSD(T) against ωB97M-V": {"on_each_member's_sign": {"agree": 7, "disagree": 0}, "on_each_pair's_order": {"agree": 16, "disagree": 0, "too_close_to_tell": 5}, "mean_difference": 0.106, "mean_absolute_difference_as_percent_of_the_mean_size": 12.3, "mean_absolute_difference_in_changes_between_members_as_percent_of_their_mean_size": 3.2}}}]}